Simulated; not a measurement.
{"formula": "K2MgPuO6", "space_group": "Fm-3m", "property": "spin–orbit splittings at the band edges", "method": {"name": "r²SCAN with spin–orbit coupling", "program": "dft", "known_error": "In our tests on 11 semiconductors with no atom heavier than tellurium, r²SCAN's split-off energies were typically 5% under the measured ones (in Carrier and Wei, arXiv:cond-mat/0403409), while its gaps are usually too narrow, and its spin splittings have had only one test against measurement (Sakano et al., arXiv:1205.3005)."}, "notes": ["The bands, and so the gap, were made self-consistent with spin–orbit coupling, with no atom moved.", "The crystal has an inversion, which with time reversal keeps every level twofold, so no band's spins are split.", "Coordinates of k are in the reciprocal axes of the conventional cell.", "The remaining notes are on the crystal's structure and ground state.", "The ground state's two gaps alone don't show whether spin–orbit coupling has inverted the bands.", "Where empty 5f levels set the gap, that in r²SCAN can be far narrower than a hybrid functional's, and we haven't tested it against measurement.", "With spin–orbit coupling a gap in r²SCAN is usually too narrow, unless the bands are inverted, so it needn't be nearer the real one than the gap without."], "structure": {"cell": {"a": 8.157}, "sites": [["K", "8c", 0.25, 0.25, 0.25], ["Mg", "4a", 0, 0, 0], ["Pu", "4b", 0.5, 0.5, 0.5], ["O", "24e", 0.2591, 0, 0]], "relaxed_in": "r²SCAN", "starting_structure": "a calculated one from the Alexandria database"}, "values": {"r²SCAN_gap_without_the_coupling_eV": 0.5, "r²SCAN_gap_with_the_coupling_eV": 0.25, "valence_top_at": "near k = (0.64, 0.64, 0.01)", "conduction_bottom_at": "X", "valence_spin_splitting_meV": 0, "valence_spin_splitting_coefficient_α_eV_Å": 0, "conduction_spin_splitting_meV": 0, "conduction_spin_splitting_coefficient_α_eV_Å": 0}, "ground_state": {"method": "r²SCAN", "program": "dft", "energy_above_hull_meV_per_atom": 99, "magnetic_order": "none"}, "notes_on_the_results": {"notes": ["Without the coupling, neither edge is a threefold level that lies clear of the other bands, so no split-off energy is given."]}, "run_times": {"this_property": ["r²SCAN+SOC single point with band energies (10 atoms, 5×5×5 k-mesh, with a search for the band edges over many further k-points): 33 s on 16 vCPUs (Intel Xeon)."]}}